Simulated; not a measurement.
{"formula": "Ag4AuO4", "space_group": "I4/m", "property": "Bader charges", "method": {"name": "r²SCAN, with Bader's analysis of the density", "program": "our DFT code", "known_error": "In our tests on over 100 crystals, our DFT code's and VASP's mean charges of an element differed by 0.01 e in the median, and by about 0.3 e at most, in perchlorates, where our DFT code's match a calculation with all the electrons."}, "notes": ["A Bader charge is not an oxidation state: in a salt it's usually smaller, and in an alloy it also counts how the atoms share the space.", "Our own script averages the atoms' charges, and gives any maximum of the density on a bond between two like atoms of a non-metal or metalloid to those atoms.", "Electrons between the atoms, as in an electride, count as an atom's unless the density has a maximum there.", "The values leave out spin–orbit coupling."], "structure": {"cell": {"a": 7.434, "c": 4.446}, "sites": [["Ag", "8h", 0.2255, 0.4208, 0], ["Au", "2a", 0, 0, 0], ["O", "8h", 0.0675, 0.7368, 0]], "relaxed_in": "r²SCAN", "starting_structure": "a calculated one from the Alexandria database"}, "values": {"mean_charges_e": {"Ag": 0.7, "Au": 1.0, "O": -0.95}, "mean_basin_volumes_Å3": {"Ag": 16.2, "Au": 15.4, "O": 10.7}}, "ground_state": {"method": "r²SCAN", "program": "our DFT code", "energy_above_hull_meV_per_atom": 53, "magnetic_order": "none"}, "run_times": {"this_property": ["Our DFT code, r²SCAN single point with Bader charges (9 atoms, 768 k-points): 18 s on 4 vCPUs (AMD EPYC)."]}}